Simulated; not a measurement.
{"formula": "Rb2NiPd2S4", "space_group": "Fmmm", "property": "spin–orbit splittings at the band edges", "method": {"name": "r²SCAN with spin–orbit coupling", "program": "dft", "known_error": "In our tests on 11 semiconductors with no atom heavier than tellurium, r²SCAN's split-off energies were typically 5% under the measured ones (in Carrier and Wei, arXiv:cond-mat/0403409), while its gaps are usually too narrow, and its spin splittings have had only one test against measurement (Sakano et al., arXiv:1205.3005)."}, "notes": ["The bands, and so the gap, were made self-consistent with spin–orbit coupling, with no atom moved.", "The crystal has an inversion, which with time reversal keeps every level twofold, so no band's spins are split.", "Coordinates of k are in the reciprocal axes of the conventional cell.", "The remaining notes are on the crystal's structure and ground state.", "The gap in r²SCAN is typically 20 to 30% too narrow, by our tests."], "structure": {"cell": {"a": 6.288, "b": 10.194, "c": 13.655}, "sites": [["Rb", "8i", 0, 0, 0.3406], ["Ni", "4a", 0, 0, 0], ["Pd", "8e", 0.25, 0.25, 0], ["S", "16m", 0, 0.1595, 0.1093]], "relaxed_in": "r²SCAN", "starting_structure": "a calculated one from the Open Quantum Materials Database"}, "values": {"r²SCAN_gap_without_the_coupling_eV": 1.19, "r²SCAN_gap_with_the_coupling_eV": 1.19, "valence_top_at": "near k = (0.61, 0, 0)", "conduction_bottom_at": "near k = (0.42, 0, 1)", "valence_spin_splitting_meV": 0, "valence_spin_splitting_coefficient_α_eV_Å": 0, "conduction_spin_splitting_meV": 0, "conduction_spin_splitting_coefficient_α_eV_Å": 0}, "ground_state": {"method": "r²SCAN", "program": "dft", "energy_above_hull_meV_per_atom": 0, "magnetic_order": "none"}, "notes_on_the_results": {"notes": ["Without the coupling, neither edge is a threefold level that lies clear of the other bands, so no split-off energy is given."]}, "run_times": {"this_property": ["r²SCAN+SOC single point with band energies (9 atoms, 48 k-points, with a search for the band edges over many further k-points): 10 s on 16 vCPUs (AMD EPYC)."]}}